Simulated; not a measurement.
{"formula": "Pd2TiAl", "space_group": "Fm-3m", "property": "surface energy and work function", "of": {"face": "(1 1 0)", "termination": "Pd2TiAl, with Pd2TiAl at 2.20 Å beneath it as cut"}, "method": {"name": "r²SCAN on a slab", "program": "dft", "known_error": "In our r²SCAN tests, work functions were 0.2 eV too low on average and up to 0.7 (37 faces of 16 crystals), and five elements' mean surface energies within 21% of measurement; compounds' are untested."}, "notes": ["The surface stress is rough: in our test on one face of a metal, it went from 0.8 to 1.9 N/m with the mesh and the thickness.", "The cut breaks 14.7 Pd–Al (2.69 Å), 14.7 Pd–Pd (3.11 Å), 14.7 Pd–Ti (2.69 Å) and 14.7 Ti–Al (3.11 Å) bonds per nm², for the two new faces together.", "The slab is bare and stoichiometric. A learned potential (PET-OMat) chose its cut and starting positions, from which r²SCAN relaxed it. A reconstruction may have been missed, and no other thickness was tried."], "structure": {"cell": {"a": 6.211}, "sites": [["Pd", "8c", 0.25, 0.25, 0.25], ["Ti", "4a", 0, 0, 0], ["Al", "4b", 0.5, 0.5, 0.5]], "relaxed_in": "r²SCAN", "starting_structure": "a calculated one from the Materials Cloud three-dimensional crystals database, as copied in the data set Massive Atomic Diversity", "slab": {"atoms": 28, "thickness_A": 15.4, "surface_cell": {"a": 4.39, "b": 6.21, "gamma": 90.0}}}, "values": {"surface_energy_J_per_m2": 1.58, "work_function_eV": 4.27, "tensile_surface_stress_averaged_over_directions_N_per_m": 2.8, "outer_atoms_move_out_from_slab_middle_A": {"Pd": -0.12, "Ti": 0.04, "Al": -0.05}}, "ground_state": {"method": "r²SCAN", "program": "dft", "energy_above_hull_meV_per_atom": 0, "magnetic_order": "none"}, "run_times": {"this_property": ["The learned potential PET-OMat, first guess at the structure, which DFT may not use (4 atoms): 13 s on 4 vCPUs (AMD EPYC).", "The learned potential PET-OMat, screening and relaxations of candidate slabs, 3 runs (at most 112 atoms): from 26 s (1 face) to 72 s (8 faces) on 16 vCPUs (Intel Xeon), summing to 2.1 min.", "r²SCAN relaxation in a fixed cell, 5 runs (cell with vacuum): from 20 s (20 atoms, 81 k-points, 4 steps) to 42 s (28 atoms, 54 k-points, 6 steps) on 16 vCPUs (AMD EPYC), summing to 2.5 min.", "r²SCAN single point, 5 runs: from 14 s (20 atoms, 169 k-points, cell with vacuum) to 42 s (32 atoms, 104 k-points, cell with vacuum) on 16 vCPUs (AMD EPYC), summing to 2.5 min.", "r²SCAN single point, 4 runs: from 29 s (4 atoms, 3,211 k-points) to 72 s (16 atoms, 169 k-points, cell with vacuum) on 4 vCPUs (AMD EPYC), summing to 3.1 min.", "Together these used 2.1 vCPU-hours.", "These runs were for 5 cuts of its faces together."]}}